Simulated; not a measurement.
{"material": "amorphous SiO₂/largely crystalline HfO₂ with an oxide layer of 50% Be and 50% Nb, at 10.9×10¹⁴ cations/cm²", "family": "thinner and thicker dipole layers between amorphous silica and largely crystalline hafnia", "design": {"dopant": "Nb", "codopant": "Be", "share": 50, "cations": 12}, "added_cations_1e14_per_cm2": {"Be": 5.44, "Nb": 5.44}, "method": "Learned potentials made this structure. NEP89 quenched the two films, and PET-MAD relaxed them, and then, with every mass set to 25 u, melted the middle of the stack at 5000 K, held it at 3200 K for 4.5 ps, cooled it to 1400 K in 9 ps and then to 100 K, and relaxed it. r²SCAN at 500 eV (PAW, Γ point, dipole correction) then relaxed it for up to 12 steps, towards 0.12 eV/Å. Atoms tagged 0 stayed where the potentials put them, and those tagged 2 moved as one body. The undoped stacks' and crystalline oxides' values were calculated beforehand in the DFT code, with the same PAW files. A threshold shift is the vacuum step of a blank, which is the same stack with a layer of HfO₂, less this stack's. The blank's layer has as many cations as this one. What HSE06 adds to the blank is taken from a blank with eight. No cell was tested for whether bonds still join the silica to the hafnia.", "check_against_measurements": "At this dose the method failed its check. With La, Al and Y, mean shifts from the blank were 0.37 V off, where predicting no shift gives 0.29, though the three came out in the measured order. From the stack with no layer, which wasn't the check's zero, they were 0.20 V off. The measured values were interpolated or scaled from other doses, and the other elements and quantities are unchecked at this one. No measured shift was compared for Be. No measured shift was compared for Nb.", "limits": "There is no silicon channel, gate metal or fixed charge, and the layer was put at the interface by hand. The potentials have no explicit long-range electrostatics. PET-MAD's energies favour large dipoles more than r²SCAN's do, so it probably exaggerates differences between layers. The slab's free faces can set its gap. The melt's height is fixed by an assumed volume for each oxide, which the added thickness mostly repeats.", "note": "This is one small glass. Its step scatters from glass to glass by 0.6 to 1.2 V, depending on the layer, so only the mean of many is a prediction. A state's shares are as the DFT code divides it among the atoms, and another division would give other shares.", "zero_of_the_shifts": "The blank only adds HfO₂ to HfO₂, which should shift nothing, yet its vacuum step lies 0.41 ± 0.05 V from that of the stack with no layer, for an unknown cause. So the zero of these shifts is unsure by about that much, and those from the blank were mostly more negative than the measured ones. This layer's mean shift is negative from the blank and positive from the stack with no layer, so the calculation doesn't show which way it moves a threshold.", "threshold_shift_of_all_cells_V": {"mean": -0.128, "standard_error": 0.07, "cells": 126, "mean_from_the_stack_with_no_layer": 0.292}, "r2SCAN": {"vacuum_step_hafnia_less_silica_eV": -1.173, "slab_gap_eV": 3.163, "highest_filled_state_shares": {"Si": 0.0, "O": 0.95, "Hf": 0.05, "Nb": 0.0, "Be": 0.0}, "lowest_empty_state_shares": {"Si": 0.01, "O": 0.31, "Hf": 0.04, "Nb": 0.63, "Be": 0.01}, "threshold_shift_V": -0.175, "largest_force_left_eV_per_angstrom": 0.285, "dopants": {"Be": {"effective_coordination_number": 3.42, "oxygen_bond_angstrom": 1.588, "share_of_its_oxygens_on_Si": 0.11, "share_of_its_oxygens_on_Hf": 0.72}, "Nb": {"effective_coordination_number": 4.76, "oxygen_bond_angstrom": 1.94, "share_of_its_oxygens_on_Si": 0.11, "share_of_its_oxygens_on_Hf": 0.75}}, "Si_O_Si_bridges": 45, "oxygens_on_one_Si": 6, "O_O_bonds": 0}, "structure_from_the_learned_potentials": {"cell_angstrom": [10.5, 10.5, 30.0], "elements": "Si O Si Si Si O O O O Si O O Si O O O O O Si O O Si O O Si Si O Si O Si O O O O Si O O Si O Si O O O Si Si O Si Si Si O Si O O O Si O O O O O O O O Si O O O O O Si O O O Hf Hf Hf Hf Hf Hf O Hf O Hf O O O O O Hf Hf O O O O Hf O O O Hf O O O O O Hf O O O O Hf Hf Hf Hf O O O O O O O O Hf O Hf O O O Hf O O O O Hf O O O O Hf O Hf O O Hf O O O Nb Be O O O O O O Be Be O O Nb O Nb Nb O O O O O O Be O Be Be O O Nb O Nb", "tags": "111101100011101111100011001001100010010001111001001111000110010000110111121221211111212122211222211112121211212212112211112112211122112222221222111111111111111111111111111111111", "positions_angstrom": [[9.364, 8.752, 11.819], [9.003, 10.281, 12.157], [5.125, 8.773, 11.869], [2.233, 7.133, 9.617], [8.864, 7.868, 6.512], [10.065, 2.122, 12.203], [1.235, 5.919, 10.071], [5.533, 2.681, 6.849], [7.373, 4.471, 6.209], [2.384, 2.802, 9.065], [2.417, 10.326, 12.1], [9.334, 4.596, 10.42], [5.34, 5.777, 11.79], [10.433, 10.126, 8.74], [4.452, 9.614, 10.581], [8.939, 1.312, 9.974], [8.437, 8.218, 10.605], [2.999, 1.685, 10.098], [7.487, 7.694, 9.419], [9.747, 3.645, 5.561], [7.304, 3.575, 8.654], [9.928, 2.061, 5.941], [5.614, 7.336, 11.3], [0.412, 8.78, 11.381], [4.35, 5.27, 8.969], [6.373, 3.944, 7.36], [2.664, 7.904, 10.964], [0.784, 9.171, 7.728], [3.167, 4.187, 8.85], [0.448, 4.618, 10.574], [0.638, 4.494, 12.243], [6.188, 0.344, 5.831], [8.029, 0.079, 7.676], [1.421, 7.861, 8.414], [0.775, 2.931, 12.847], [2.064, 2.247, 7.602], [4.922, 0.519, 8.183], [6.131, 0.901, 11.768], [10.311, 8.581, 6.591], [8.949, 4.845, 6.342], [3.718, 6.763, 9.049], [4.49, 8.51, 13.353], [6.791, 7.283, 13.831], [8.349, 4.771, 9.15], [5.493, 10.135, 9.416], [1.906, 10.106, 7.045], [2.13, 1.106, 6.468], [8.852, 1.269, 11.593], [5.07, 1.144, 6.683], [5.334, 5.141, 7.701], [3.094, 1.254, 11.69], [6.294, 9.853, 12.281], [6.329, 0.8, 10.16], [7.392, 6.053, 9.512], [7.746, 10.481, 6.07], [3.649, 1.097, 5.885], [9.071, 6.394, 5.837], [4.906, 4.962, 10.46], [6.629, 5.067, 12.363], [9.815, 1.931, 7.57], [0.899, 1.515, 5.47], [2.222, 2.345, 12.54], [9.45, 4.824, 7.899], [9.256, 0.728, 8.509], [8.181, 7.773, 7.997], [7.981, 8.925, 5.631], [4.184, 5.875, 12.994], [7.419, 1.794, 12.197], [8.751, 1.072, 5.353], [1.871, 8.784, 12.073], [6.282, 8.753, 9.115], [1.027, 3.293, 9.857], [10.481, 7.755, 19.906], [7.025, 9.205, 24.218], [2.686, 4.829, 17.662], [8.775, 6.621, 23.119], [5.272, 1.369, 23.116], [3.761, 5.231, 20.588], [5.273, 6.618, 23.12], [9.833, 2.179, 18.33], [6.882, 7.37, 20.299], [8.911, 9.446, 16.237], [1.893, 7.725, 19.17], [2.625, 3.813, 19.551], [1.772, 10.5, 24.587], [0.104, 3.66, 20.233], [0.028, 5.212, 22.639], [1.869, 6.289, 20.969], [0.024, 9.208, 24.218], [1.773, 6.619, 23.123], [0.02, 10.462, 22.634], [3.846, 1.32, 18.938], [1.972, 1.401, 20.855], [3.521, 10.457, 22.632], [0.024, 3.955, 24.22], [7.024, 2.482, 22.828], [1.771, 2.806, 24.644], [5.235, 6.513, 21.07], [5.846, 5.74, 16.92], [1.991, 5.579, 14.649], [8.625, 6.287, 20.93], [8.775, 8.056, 24.646], [8.288, 8.953, 20.596], [5.273, 10.498, 24.589], [7.005, 0.081, 20.51], [0.024, 7.738, 22.828], [8.452, 1.863, 15.993], [1.93, 9.112, 20.753], [8.771, 10.498, 24.593], [3.577, 10.356, 20.394], [8.775, 1.37, 23.118], [3.524, 9.205, 24.217], [0.017, 5.415, 14.436], [1.773, 8.059, 24.647], [5.232, 1.056, 21.016], [1.527, 3.105, 17.473], [7.025, 10.455, 22.633], [3.523, 7.731, 22.831], [0.681, 8.646, 17.555], [3.483, 6.346, 18.867], [9.296, 7.87, 13.138], [8.387, 7.886, 14.944], [0.023, 2.49, 22.825], [10.274, 9.604, 20.745], [4.833, 4.059, 18.056], [7.024, 7.732, 22.829], [8.77, 5.248, 24.59], [10.249, 2.693, 16.333], [8.905, 0.981, 20.814], [7.002, 1.968, 19.336], [5.274, 2.806, 24.643], [3.52, 5.205, 22.637], [10.462, 5.713, 20.366], [5.042, 3.675, 20.713], [7.021, 5.206, 22.635], [3.522, 2.482, 22.829], [5.271, 5.247, 24.592], [3.522, 3.954, 24.22], [8.775, 2.806, 24.646], [1.771, 1.371, 23.115], [9.745, 4.635, 16.164], [5.274, 8.057, 24.643], [7.024, 3.954, 24.218], [1.773, 5.249, 24.599], [8.531, 5.481, 14.181], [3.657, 10.399, 15.87], [1.158, 2.442, 19.409], [7.31, 5.919, 13.354], [5.633, 9.104, 20.295], [8.289, 0.128, 18.337], [7.639, 6.578, 16.293], [10.376, 7.172, 15.43], [0.452, 0.191, 19.202], [5.843, 9.481, 17.516], [5.77, 8.327, 14.369], [8.22, 5.154, 15.802], [1.99, 7.954, 13.468], [3.93, 5.447, 16.157], [10.176, 10.26, 17.446], [6.44, 6.506, 18.638], [4.011, 9.03, 16.808], [5.195, 2.597, 19.237], [6.1, 1.595, 16.637], [6.799, 9.466, 15.023], [7.003, 4.197, 16.236], [3.275, 9.185, 18.622], [1.014, 5.859, 18.452], [0.474, 3.236, 14.41], [7.133, 2.672, 16.209], [4.967, 7.615, 15.653], [0.975, 7.81, 16.26], [8.625, 1.571, 19.18], [4.649, 1.45, 12.163], [0.563, 0.761, 16.243], [7.079, 0.01, 16.599], [2.521, 7.766, 16.188], [3.345, 6.826, 14.422]]}, "structure_after_r2SCAN": {"cell_angstrom": [10.5, 10.5, 30.0], "elements": "Si O Si Si Si O O O O Si O O Si O O O O O Si O O Si O O Si Si O Si O Si O O O O Si O O Si O Si O O O Si Si O Si Si Si O Si O O O Si O O O O O O O O Si O O O O O Si O O O Hf Hf Hf Hf Hf Hf O Hf O Hf O O O O O Hf Hf O O O O Hf O O O Hf O O O O O Hf O O O O Hf Hf Hf Hf O O O O O O O O Hf O Hf O O O Hf O O O O Hf O O O O Hf O Hf O O Hf O O O Nb Be O O O O O O Be Be O O Nb O Nb Nb O O O O O O Be O Be Be O O Nb O Nb", "tags": "111101100011101111100011001001100010010001111001001111000110010000110111121221211111212122211222211112121211212212112211112112211122112222221222111111111111111111111111111111111", "positions_angstrom": [[9.404, 8.808, 11.731], [9.026, 10.306, 12.211], [5.046, 8.797, 11.831], [2.236, 7.13, 9.589], [8.864, 7.868, 6.512], [10.008, 2.244, 12.246], [1.206, 5.934, 9.945], [5.533, 2.681, 6.849], [7.373, 4.471, 6.209], [2.384, 2.802, 9.065], [2.409, 10.292, 12.151], [9.325, 4.606, 10.398], [5.305, 5.813, 11.819], [10.433, 10.126, 8.74], [4.402, 9.633, 10.541], [8.946, 1.29, 9.998], [8.413, 8.293, 10.574], [2.956, 1.683, 10.122], [7.472, 7.712, 9.404], [9.747, 3.645, 5.561], [7.304, 3.575, 8.654], [9.928, 2.061, 5.941], [5.541, 7.362, 11.292], [0.43, 8.868, 11.229], [4.35, 5.27, 8.969], [6.373, 3.944, 7.36], [2.664, 7.895, 10.94], [0.784, 9.171, 7.728], [3.167, 4.187, 8.85], [0.447, 4.632, 10.463], [0.742, 4.605, 12.084], [6.188, 0.344, 5.831], [8.029, 0.079, 7.676], [1.421, 7.861, 8.414], [0.745, 3.106, 12.819], [2.064, 2.247, 7.602], [4.922, 0.519, 8.183], [6.087, 0.924, 11.77], [10.311, 8.581, 6.591], [8.949, 4.845, 6.342], [3.718, 6.763, 9.049], [4.387, 8.574, 13.326], [6.87, 7.564, 13.733], [8.336, 4.784, 9.141], [5.479, 10.144, 9.412], [1.906, 10.106, 7.045], [2.13, 1.106, 6.468], [8.853, 1.31, 11.627], [5.07, 1.144, 6.683], [5.334, 5.141, 7.701], [3.03, 1.263, 11.724], [6.221, 9.863, 12.257], [6.302, 0.811, 10.166], [7.385, 6.071, 9.52], [7.746, 10.481, 6.07], [3.649, 1.097, 5.885], [9.071, 6.394, 5.837], [4.902, 4.979, 10.481], [6.623, 5.217, 12.452], [9.815, 1.931, 7.57], [0.899, 1.515, 5.47], [2.138, 2.35, 12.548], [9.45, 4.824, 7.899], [9.256, 0.728, 8.509], [8.181, 7.773, 7.997], [7.981, 8.925, 5.631], [4.138, 5.931, 13.021], [7.391, 1.784, 12.211], [8.751, 1.072, 5.353], [1.834, 8.754, 12.029], [6.26, 8.759, 9.109], [0.991, 3.288, 9.775], [10.476, 8.427, 19.658], [7.006, 9.869, 23.985], [2.499, 5.484, 17.302], [8.756, 7.285, 22.886], [5.253, 2.033, 22.883], [3.743, 5.865, 20.322], [5.253, 7.282, 22.887], [9.819, 2.901, 18.187], [6.882, 8.016, 20.118], [9.003, 10.007, 15.918], [1.91, 8.347, 18.943], [2.681, 4.444, 19.225], [1.752, 11.164, 24.354], [0.174, 4.361, 20.067], [0.008, 5.876, 22.406], [1.868, 6.945, 20.718], [0.005, 9.872, 23.986], [1.753, 7.283, 22.89], [0.001, 11.126, 22.401], [3.83, 1.908, 18.763], [1.881, 2.074, 20.665], [3.502, 11.121, 22.399], [0.005, 4.619, 23.987], [7.005, 3.146, 22.595], [1.752, 3.47, 24.411], [5.196, 7.173, 20.826], [6.013, 6.201, 16.805], [1.943, 5.856, 15.159], [8.607, 6.952, 20.713], [8.756, 8.72, 24.413], [8.266, 9.604, 20.369], [5.253, 11.162, 24.356], [7.007, 0.721, 20.275], [0.005, 8.402, 22.595], [8.532, 2.329, 15.814], [1.933, 9.776, 20.501], [8.752, 11.162, 24.36], [3.655, 10.916, 20.164], [8.755, 2.034, 22.885], [3.505, 9.869, 23.984], [0.155, 6.108, 14.168], [1.754, 8.723, 24.414], [5.245, 1.725, 20.804], [1.553, 3.656, 17.261], [7.006, 11.119, 22.4], [3.503, 8.395, 22.598], [0.808, 9.239, 17.306], [3.47, 6.91, 18.547], [9.454, 7.829, 13.0], [8.456, 8.323, 14.818], [0.004, 3.154, 22.592], [10.286, 10.268, 20.502], [5.12, 4.635, 17.932], [7.005, 8.396, 22.596], [8.751, 5.912, 24.357], [10.28, 3.315, 16.176], [8.894, 1.621, 20.554], [6.968, 2.517, 19.031], [5.254, 3.47, 24.41], [3.5, 5.869, 22.404], [10.443, 6.387, 20.14], [5.01, 4.325, 20.591], [7.002, 5.87, 22.402], [3.503, 3.146, 22.596], [5.252, 5.911, 24.36], [3.503, 4.618, 23.987], [8.756, 3.47, 24.413], [1.751, 2.035, 22.882], [9.922, 5.242, 16.026], [5.254, 8.721, 24.41], [7.004, 4.618, 23.985], [1.754, 5.913, 24.366], [8.671, 5.754, 14.073], [3.759, 10.748, 15.612], [1.149, 3.094, 19.212], [7.401, 6.169, 13.304], [5.572, 9.776, 20.126], [8.367, 0.721, 18.042], [7.834, 7.046, 16.186], [10.437, 7.754, 15.304], [0.449, 0.818, 18.934], [5.935, 10.142, 17.344], [5.836, 8.598, 14.28], [8.413, 5.605, 15.673], [1.805, 7.735, 13.334], [4.149, 5.77, 15.931], [10.242, 10.812, 17.177], [6.496, 7.202, 18.434], [4.196, 9.498, 16.667], [5.17, 3.208, 19.135], [6.138, 2.05, 15.966], [6.817, 9.799, 14.863], [7.168, 4.671, 16.08], [3.361, 9.733, 18.416], [0.965, 6.502, 18.224], [0.508, 3.661, 14.292], [7.209, 3.166, 15.856], [5.102, 7.955, 15.608], [1.096, 8.326, 16.087], [8.627, 2.163, 18.902], [4.598, 1.456, 12.169], [0.646, 1.364, 16.066], [7.183, 0.575, 16.272], [2.644, 8.168, 16.042], [3.47, 6.961, 14.496]]}, "run_times": ["melt and quench of 2 cells with the learned potential PET-MAD, 64 runs (177 atoms): 2,100 to 5,420 s each on 4 vCPUs (AMD EPYC, Intel Xeon).", "r²SCAN relaxation, 127 runs (177 atoms): 115 to 738 s each on 16 vCPUs (AMD EPYC, Intel Xeon).", "HSE06 single point, 4 runs (177 atoms): 435 to 541 s each on 16 vCPUs (AMD EPYC)."]}